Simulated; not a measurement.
{"formula": "Ba3Lu2MoO9", "space_group": "P-3m1", "property": "relaxed structure and formation energy", "method": {"name": "r²SCAN", "program": "dft", "known_error": "On oxides and halides in our tests, it missed measured formation enthalpies by 0.07 eV per atom and volumes by 1% on average. Its competing phases and elements may have used any of our builds. Put on one zero, their energies agreed within 0.13 meV per atom in nine of ten, but about one magnetic run in fifty ended in another state."}, "notes": ["A learned potential took the relaxation's first steps, and DFT finished it. No distortion of lower symmetry was looked for, except any that an order of spins or orbitals brings, so the crystal may be unstable against one.", "The hull is built from a list of measured and predicted phases of these elements, in the same method. Most of those were relaxed by a learned potential and then loosely by DFT, which in a few left the potential's cell as it was.", "In our tests the cohesive energies of 22 transition metals missed by 0.4 eV per atom on average, and a compound carries its elements' errors in proportion.", "A label such as Ba1 counts that element's sites, in the structure's order.", "The formation energy is relative to bcc Ba, hcp Lu (ferromagnetic in r²SCAN, unlike the real metal; the moments lower that metal by about 25 meV per Lu atom), bcc Mo and O₂ molecules.", "Our list of phases has no other structure of this formula, so none was compared.", "The relaxed crystal is itself among the listed phases, one from the Materials Project.", "The gap in r²SCAN is typically 20 to 30% too narrow, by our tests."], "structure": {"cell": {"a": 5.959, "c": 7.291}, "sites": [["Ba", "1a", 0, 0, 0], ["Ba", "2d", "1/3", "2/3", 0.3193], ["Lu", "2d", "1/3", "2/3", 0.8327], ["Mo", "1b", 0, 0, 0.5], ["O", "3e", 0.5, 0, 0], ["O", "6i", 0.1534, 0.8466, 0.6507]], "relaxed_in": "r²SCAN", "before_relaxation": {"source": "a calculated one from the Materials Project", "space_group": "P-3m1", "cell": {"a": 5.948, "c": 7.282}, "sites": [["Ba", "1a", 0, 0, 0], ["Ba", "2d", "1/3", "2/3", 0.3204], ["Lu", "2d", "1/3", "2/3", 0.8351], ["Mo", "1b", 0, 0, 0.5], ["O", "3e", 0.5, 0, 0], ["O", "6i", 0.1539, 0.8461, 0.6512]]}}, "values": {"formation_energy_eV_per_atom": -3.208, "energy_above_hull_meV_per_atom": 0, "cohesive_energy_eV_per_atom": 6.27, "band_gap_eV": 1.93, "gap_is_direct": true, "least_direct_gap_eV": 1.93, "density_g_per_cm3": 7.42, "volume_Å3_per_atom": 14.95, "magnetic_order": "none", "dimensions_of_bonding": 3, "is_polar": false, "nearest_neighbours_Å": {"Mo–O": 1.93, "Lu–O": 2.11, "Ba–O": 2.89}, "neighbours": {"Ba1": "12 O (6 at 2.98 and 6 at 3.00 Å) [BaO₁₂ cuboctahedron]", "Ba2": "12 O (3 at 2.89, 6 at 2.99 and 3 at 3.05 Å) [BaO₁₂ cuboctahedron]", "Lu": "6 O (3 at 2.11 and 3 at 2.28 Å) [LuO₆ octahedron]", "Mo": "6 O at 1.93 Å [MoO₆ octahedron]", "O1": "2 Lu at 2.11 Å (180° apart) and 4 Ba (2 at 2.89 and 2 at 2.98 Å)", "O2": "1 Mo at 1.93 Å, 1 Lu at 2.28 Å and 4 Ba (2 at 2.99, 1 at 3.00 and 1 at 3.05 Å)"}, "shortest_distances_of_other_pairs_Å": {"Ba–Lu": 3.55, "Ba–Mo": 3.65}, "lowest_mixture_of_other_formulas": [{"formula": "Ba6Lu2Mo3O18", "space_group": "R-3m", "share_of_atoms": 0.644, "formation_energy_eV_per_atom": -3.022, "structure_is_by_analogy": true}, {"formula": "Ba3Lu4O9", "space_group": "R3", "share_of_atoms": 0.356, "formation_energy_eV_per_atom": -3.486, "structure_is_from": "the Materials Project"}], "energy_above_that_mixture_meV_per_atom": -21}, "notes_on_the_results": {"notes": ["Through its 12 O, Ba1 shares faces with 6 Ba, 6 Lu and 2 Mo, and corners with 12 Ba. Through its 12 O, Ba2 shares faces with 6 Ba, 5 Lu and 3 Mo, and corners with 12 Ba. Through its 6 O, Lu shares faces with 8 Ba, and corners with 3 Lu (Lu–O–Lu 180°) and 3 Mo. Through its 6 O, Mo shares faces with 8 Ba, and corners with 6 Lu.", "No moments survive from a start with parallel spins.", "The band gap is direct, at Γ. The conduction bands are as low at L, to within 0.01 eV."]}, "run_times": {"relaxation_and_ground_state": ["The learned potential PET-MAD, first guess at the structure, which DFT may not use (15 atoms): 12 s on 4 vCPUs (AMD EPYC).", "r²SCAN single point, 2 runs (15 atoms): 14 s (240 k-points) and 34 s (4×4×4 k-mesh, spin-polarised) on 4 vCPUs.", "r²SCAN relaxation (15 atoms, 4×4×4 k-mesh, 5 steps): 17 s on 4 vCPUs (Intel Xeon 6975P-C).", "r²SCAN single point with band energies, 2 runs (15 atoms, 4×4×4 k-mesh): 12 s (bands at 38 k-points) and 14 s (bands at 9 k-points) on 4 vCPUs.", "Together these used 6.9 vCPU-minutes."]}}